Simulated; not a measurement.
{"formula": "Hf2AuC", "space_group": "Cmcm", "property": "electric field gradients and quadrupole couplings", "method": {"name": "r²SCAN", "program": "dft", "known_error": "These runs use's own PAW data, which differ from the ground state's."}, "notes": ["The gradients are for atoms at rest. Vzz is the tensor's principal value of largest size. A coupling is the size of eQVzz/h, for the isotope's tabulated quadrupole moment Q (Stone, IAEA, INDC(NDS)-0833, 2021). A site's number counts its element's sites in the structure's order.", "Spin–orbit coupling is left out, which can move the gradients at and beside Hf and Au. In our tests it moved some heavy elements' by next to nothing, and Bi's in Bi₂Se₃ by over half."], "caution": "Some of these results are doubtful; see the notes after them.", "values": {"sites": {"Hf1": {"Vzz_1e21_V_per_m2": 18.8, "asymmetry": 0.53, "isotope": "177Hf", "quadrupole_coupling_size_MHz": 1529, "highest_NQR_line_MHz": 318}, "Hf2": {"Vzz_1e21_V_per_m2": -12.5, "asymmetry": 0.85, "isotope": "177Hf", "quadrupole_coupling_size_MHz": 1021, "highest_NQR_line_MHz": 202}, "Au": {"Vzz_1e21_V_per_m2": 25.1, "asymmetry": 0.13, "Vzz_axis": "along a", "isotope": "197Au", "quadrupole_coupling_size_MHz": 331, "highest_NQR_line_MHz": 166}, "C": {"Vzz_1e21_V_per_m2": 0.49, "asymmetry": 0.25}}}, "structure": {"cell": {"a": 3.23, "b": 17.178, "c": 4.624}, "sites": [["Hf", "4c", 0, 0.1046, 0.25], ["Hf", "4c", 0, 0.2895, 0.25], ["Au", "4c", 0, 0.4549, 0.25], ["C", "4c", 0, 0.6971, 0.25]], "relaxed_in": "r²SCAN", "starting_structure": "a calculated one from the Open Quantum Materials Database"}, "ground_state": {"method": "r²SCAN", "program": "dft", "energy_above_hull_meV_per_atom": 5, "magnetic_order": "none"}, "notes_on_the_results": {"notes": ["By Löwdin's projections in the DFT code, Au's d orbitals hold 9.55 electrons, and dxy + dx²−y² − (dxz + dyz)/2 − dz² is −0.06, with z along the axis of Vzz. These counts move charge from anions to cations, so they compare only between sites with like neighbours, and to about 0.03 electron. A positive imbalance makes Vzz more positive, but uneven p orbitals, which aren't counted, often outweigh it.", "The gradient at Au is less sure than the known error says. Those of linear gold(I) were 11 to 38% too small, and those of square-planar gold(III) up to 1.9 mm/s off, most of all where the measured one is near zero.", "At Hf1, Hf2 and C, a coarser mesh of k-points may change the gradient by up to a quarter, or by 0.04 × 10²¹ V/m² where it is small.", "Where the asymmetry is near 1, Vzz's sign and axis say little."]}, "run_times": {"this_property": ["r²SCAN single point with electric field gradients (8 atoms, 3,000 k-points): 1.9 min on 4 vCPUs (Intel Xeon).", "r²SCAN single point with electric field gradients on a coarser k-mesh as a check (8 atoms, 1,440 k-points): 1.8 min on 4 vCPUs (Intel Xeon).", "r²SCAN single point (8 atoms, 825 k-points): 47 s on 4 vCPUs (AMD EPYC).", "Together these used 18 vCPU-minutes."]}}